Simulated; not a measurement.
{"property": "core-level binding energies and their shifts (XPS)", "surface": "bare α-Al₂O₃(0001)", "species": "AcOH (acetic acid), after a reaction on the surface. It is split into C2H3O2 (bonded to the surface's Al) and H (bonded to the surface's O). Within the adsorbate 1 O–H bond opened.", "structure_from": "r²SCAN+rVV10 in our DFT code relaxed it, after a search with a learned potential. That search was for the whole adsorbate and met this product on the way, so other products may lie lower, and the barrier to it wasn't calculated. In that functional it lies at -2.42 eV from the clean slab and the free adsorbate.", "series": ["Core levels of the products of the adsorption of the carboxylic acids, RCOOH, on bare α-Al₂O₃(0001), changing the group R", "Core levels of the products of the adsorption of AcOH on bare oxides, changing the oxide", "Core levels of the products of the adsorption of AcOH on bare Al₂O₃, changing its form and face", "Core levels of the products of the adsorption of AcOH on α-Al₂O₃(0001), changing how the surface is ended"], "slab": "The slab was cut from the bulk crystal, with 4 Al–O₃–Al layers, of which the lowest is held. Its back is bare and relaxed. Here its cell has 56 Al, 86 O, 2 C and 4 H in all, on 1.37 nm², which makes 0.73 of the added species per nm².", "definition": "A binding energy is the energy that takes one electron out of that atom's core shell, with the other electrons relaxed and the nuclei held, as in the main line of an X-ray photoelectron spectrum (XPS). It counts from the clean face's vacuum level, with the substrate's own lines held where they are on the clean face, as spectra are aligned in practice. A measured spectrum counts from the sample's Fermi level, and so lies several eV lower, so it's the distances between the lines here, the substrate's included, that compare with one. A shift is this line less the other, so that a positive one is a higher binding energy. Its initial-state part is the change in the depth of the shell's Kohn–Sham level without a hole, and its final-state part is the rest, which is negative where the hole is better screened. Satellites, multiplets and vibrations are left out.", "method": "Plane-wave PAW DFT in VASP 6.6.1, in r²SCAN, HSE06 and PBEsol, all on that one structure, with a cutoff of 450 eV, real-space projectors, Gaussian smearing of 0.05 eV, the Γ point, and the Coulomb kernel cut off across the vacuum. The PAW files are Al_GW, O, C and H. Each energy is the difference of two self-consistent total energies, with and without the hole (ΔSCF). The hole is spherical and has no spin, and the rest of the core is frozen. The runs have no spin. The electron leaves the slab. Our own classical correction turns the thin slab, with a hole in every cell, into a thick solid with one hole. It treats the hole as a charge in a layered dielectric (after Komsa and Pasquarello, Phys. Rev. Lett. 110, 095505, 2013), whose permittivity is the slab's own answer to a field in r²SCAN. With a hole the bands' fillings are held, with few or no empty bands, so VASP's warnings of too few bands and of their order are expected. The energy is minimised until a step gains under 3 meV, or for at most 16 steps (twice, if those still gain over 30), in PBEsol from the ground state's orbitals, and then in each other functional from the last one's. That aims at the state which grows out of the ground state, though where the hole pulls an empty level down, electrons can drift into it. Charges are Bader's, from critic2, and count the hole's own. They're only a rough guide to a shift, since a hole makes its atom's basin swell, and the border between two atoms of one element moves easily. So a species' gain of Bader electrons overstates what the hole draws from the slab, most of all where its atom is bonded to the surface. A bond here is a distance within about 0.4 Å of the sum of two covalent radii.", "scale": "The calculation gives only differences, so each functional is made to match one measured line of each element, which no shift depends on: O 1s at 539.9 eV in H2O gas (as given by Ozaki et al., 2016); C 1s at 290.84 eV in CH4 gas (as given by Wang and Chong, 2025); Al 2p3/2 at 72.7 eV from the Fermi level in aluminium (as given by Preobrajenski et al., 2021), with HSE06 made to match r²SCAN on AlCl3 gas instead. ", "known_errors": "Our lab check was on OH, water and small molecules on oxides, half of them on TiO₂. r²SCAN missed 14 measured shifts between two lines of one element in one sample by 0.30 eV on average, or 11% of their mean size (HSE06 by 0.31 eV and PBEsol by 0.29 eV), and by 1.1 at most, and had the right sign in 14 of the 14 of 0.2 eV or more. It missed 4 distances between lines of unlike elements by 0.34 eV on average, or 0.16% (HSE06 by 0.26 eV and PBEsol by 0.53 eV), and by 0.5 at most. That met our own marks. The scale of Al is set in a metallic crystal, and carries over to other materials less well. On such scales r²SCAN's binding energies of gases were off from measurements by -0.1 to +0.1 eV for Sn, -1.2 to -0.3 eV for Ti, -1.1 to -0.3 eV for Cr, +0.3 to +0.4 eV for Fe and +0.2 to +0.9 eV for Co (at most 0.3%), and no other element was tested. A distance between such a line and another element's has that error too, and shifts between like compounds should be surer. On the molecules by which we chose the PAW files, r²SCAN's shifts differed on average from those of all-electron PySCF, whose whole core relaxes, by 0.03 eV for O (2%; 8 molecules; 0.05 eV in the final-state part alone), 0.05 eV for C (1%; 10 molecules; 0.03 eV in the final-state part alone) and 0.15 eV for Al (6%; 6 molecules; 0.09 eV in the final-state part alone). In tests on a few insulators and semiconductors, a line moved by 0.03 eV on average and 0.16 at most with the holes twice as far apart, at the same coverage (21 holes, in PBEsol); by 0.03 eV on average and 0.10 at most with a thicker slab (9 holes, in PBEsol); by 0.01 eV on average and 0.08 at most with a finer k-mesh (15 holes, in PBEsol); by 0.03 eV on average and 0.13 at most with a cutoff of 600 eV and exact projectors (9 holes, in r²SCAN). Between our thin slabs of one compound, the distance of the substrate's own lines from each other varies by up to about 0.4 eV (0.7 in SrTiO₃). No shift of a surface species from a free molecule was checked against measurements, and such a one also has the error of the face's vacuum level. The lines are for this coverage, and include the field of the species in the other cells. In three PBEsol tests outside metals, a quarter of the coverage moved a line by 0.14 to 0.37 eV, or 14 to 27% of the species' change to the vacuum level. A line also depends on its structure: bonds 0.02 Å shorter moved one molecule's Hf 4f by 0.22 eV.", "substrate": {"about": "Its own lines are of a hole on one atom near the clean slab's middle, which is only 3 Å under its outermost atoms, moved by their initial-state shifts to the mean of that element's atoms there.", "binding_energy_eV": {"Al 2p3/2": {"r²SCAN": 78.69, "HSE06": 78.57, "PBEsol": 78.47}, "O 1s": {"r²SCAN": 535.34, "HSE06": 535.24, "PBEsol": 535.46}}, "electronic_permittivity_in_the_slab's_middle_in_r²SCAN": 3.2, "change_of_the_vacuum_level_from_the_clean_face's_in_r²SCAN_eV": -0.2}, "lines": [{"line": "O 1s", "atom": "O1", "which_is": "O in C2H3O2, bonded to C, and to Al of the surface", "atoms_like_it_with_itself": 1, "bond_lengths_ang": {"C": [1.3], "surface Al": [1.79]}, "height_over_the_clean_face's_outermost_heavy_atom_ang": 2.2, "binding_energy_eV": {"r²SCAN": 537.59, "HSE06": 537.54, "PBEsol": 537.63}, "shifts": [{"from": "the substrate's own line", "eV": {"r²SCAN": 2.25, "HSE06": 2.31, "PBEsol": 2.17}, "initial-state_part_in_r²SCAN_eV": 1.43, "final-state_part_in_r²SCAN_eV": 0.82}, {"from": "free AcOH's O bonded to C", "eV": {"r²SCAN": -0.6, "HSE06": -0.65, "PBEsol": -0.63}, "initial-state_part_in_r²SCAN_eV": 0.55, "final-state_part_in_r²SCAN_eV": -1.15}], "in_r²SCAN": {"bader_charge_without_and_with_the_hole_e": [-1.37, -0.76], "species'_gain_of_bader_electrons_with_the_hole": 0.11, "correction_for_the_hole's_images_already_included_eV": 2.57}}, {"line": "C 1s", "atom": "C2", "which_is": "C in C2H3O2, bonded to 2 O and C", "atoms_like_it_with_itself": 1, "bond_lengths_ang": {"O": [1.24, 1.3], "C": [1.5]}, "height_over_the_clean_face's_outermost_heavy_atom_ang": 2.9, "rerun": "So r²SCAN and HSE06 were run again from r²SCAN's own ground state, which stops sooner, with less of that transfer, and those are the values here. Where a transfer is real, the first value may be the better one. PBEsol's correction for the images takes the new dipole too. At first r²SCAN gave 293.90 eV.", "doubt": "Its energy was slow to settle, probably as electrons drifted into a level that the hole pulls down. So every functional's value may include some or all of that transfer, and a measured line may be split, or lie higher. ", "binding_energy_eV": {"r²SCAN": 294.02, "HSE06": 294.28, "PBEsol": 293.86}, "shifts": [{"from": "free AcOH's C bonded to 2 O and C", "eV": {"r²SCAN": -1.24, "HSE06": -1.19, "PBEsol": -1.31}, "initial-state_part_in_r²SCAN_eV": 0.17, "final-state_part_in_r²SCAN_eV": -1.41}], "in_r²SCAN": {"bader_charge_without_and_with_the_hole_e": [1.66, 0.48], "species'_gain_of_bader_electrons_with_the_hole": 0.24, "correction_for_the_hole's_images_already_included_eV": 2.55}}, {"line": "O 1s", "atom": "O3", "which_is": "O in C2H3O2, bonded to C", "atoms_like_it_with_itself": 1, "bond_lengths_ang": {"C": [1.24]}, "hydrogen_bonds": ["accepted from O, 1.52 Å from the H"], "height_over_the_clean_face's_outermost_heavy_atom_ang": 2.3, "binding_energy_eV": {"r²SCAN": 537.1, "HSE06": 537.06, "PBEsol": 537.16}, "shifts": [{"from": "the substrate's own line", "eV": {"r²SCAN": 1.76, "HSE06": 1.82, "PBEsol": 1.7}, "initial-state_part_in_r²SCAN_eV": 1.11, "final-state_part_in_r²SCAN_eV": 0.65}, {"from": "free AcOH's O bonded to C", "eV": {"r²SCAN": -1.09, "HSE06": -1.14, "PBEsol": -1.1}, "initial-state_part_in_r²SCAN_eV": 0.23, "final-state_part_in_r²SCAN_eV": -1.32}], "in_r²SCAN": {"bader_charge_without_and_with_the_hole_e": [-1.23, -0.7], "species'_gain_of_bader_electrons_with_the_hole": 0.13, "correction_for_the_hole's_images_already_included_eV": 2.59}}, {"line": "C 1s", "atom": "C4", "which_is": "C in C2H3O2, bonded to 3 H and C", "atoms_like_it_with_itself": 1, "bond_lengths_ang": {"H": [1.09, 1.09, 1.09], "C": [1.5]}, "height_over_the_clean_face's_outermost_heavy_atom_ang": 4.4, "binding_energy_eV": {"r²SCAN": 290.67, "HSE06": 290.7, "PBEsol": 290.64}, "shifts": [{"from": "free AcOH's C bonded to 3 H and C", "eV": {"r²SCAN": -0.91, "HSE06": -0.91, "PBEsol": -0.92}, "initial-state_part_in_r²SCAN_eV": -0.11, "final-state_part_in_r²SCAN_eV": -0.8}], "in_r²SCAN": {"bader_charge_without_and_with_the_hole_e": [-0.05, -1.08], "species'_gain_of_bader_electrons_with_the_hole": 0.08, "correction_for_the_hole's_images_already_included_eV": 2.82}}, {"line": "Al 2p3/2", "atom": "Al5", "which_is": "surface Al bonded to 3 O, and to O of the species", "atoms_like_it_with_itself": 1, "bond_lengths_ang": {"O": [1.71, 1.71, 1.83], "species O": [1.79]}, "height_over_the_clean_face's_outermost_heavy_atom_ang": 0.5, "binding_energy_eV": {"r²SCAN": 78.79, "HSE06": 78.73, "PBEsol": 78.67}, "shifts": [{"from": "the substrate's own line", "eV": {"r²SCAN": 0.1, "HSE06": 0.16, "PBEsol": 0.2}, "initial-state_part_in_r²SCAN_eV": -0.36, "final-state_part_in_r²SCAN_eV": 0.46}], "in_r²SCAN": {"bader_charge_without_and_with_the_hole_e": [2.49, 2.99], "correction_for_the_hole's_images_already_included_eV": 2.3}}, {"line": "O 1s", "atom": "O6", "which_is": "surface O bonded to H and 3 Al", "atoms_like_it_with_itself": 1, "bond_lengths_ang": {"H": [1.03], "Al": [1.83, 1.87, 2.01]}, "hydrogen_bonds": ["donated to O, 1.52 Å from the H"], "height_over_the_clean_face's_outermost_heavy_atom_ang": -0.1, "binding_energy_eV": {"r²SCAN": 537.26, "HSE06": 537.2, "PBEsol": 537.28}, "shifts": [{"from": "the substrate's own line", "eV": {"r²SCAN": 1.92, "HSE06": 1.96, "PBEsol": 1.82}, "initial-state_part_in_r²SCAN_eV": 1.33, "final-state_part_in_r²SCAN_eV": 0.59}], "in_r²SCAN": {"bader_charge_without_and_with_the_hole_e": [-1.6, -0.94], "correction_for_the_hole's_images_already_included_eV": 2.26}}], "agreement_of_the_functionals": {"shifts_whose_sign_they_agree_on": 8, "shifts_whose_sign_they_disagree_on": 0, "their_mean_span": "0.09 eV, or 7% of the shifts' mean size"}, "clean_face's_top_atoms'_binding_energies_in_r²SCAN_eV": ["Al bonded to 3 O, 0.0 Å deep: 79.04", "O bonded to 3 Al, 0.1 Å deep: 535.48", "Al bonded to 6 O, 1.0 Å deep: 78.19", "Al bonded to 6 O, 1.3 Å deep: 78.65"], "structure": {"about": "In Å, with z along the outward normal. The atoms with lines are numbered, and the rest of the species and the slab's nearest atoms follow.", "cell_ang": [[12.576, 0.0, 0.0], [-6.288, 10.891, 0.0], [0.0, 0.0, 22.0]], "atoms": ["O1 0.00 0.00 0.00", "C2 1.04 -0.46 0.63", "O3 2.04 -0.91 0.07", "C4 0.94 -0.40 2.13", "Al5 -0.24 0.11 -1.77", "O6 1.39 -0.50 -2.33", "H 1.83 -0.83 2.59", "H 0.05 -0.93 2.45", "H 0.83 0.64 2.44", "H 1.78 -0.79 -1.42", "O -0.42 1.70 -2.39", "O -1.42 -0.97 -2.40", "Al 2.55 0.61 -3.28", "Al 1.64 -2.04 -3.60", "O 0.50 -2.92 -2.38", "O 3.04 -2.53 -2.40", "O 2.82 -0.86 -4.52", "O 1.17 1.05 -4.51", "O 2.15 2.10 -2.36", "O 4.04 0.16 -2.38", "O 0.08 -1.56 -4.53", "Al -1.93 2.13 -3.24", "O -3.06 1.04 -2.36", "Al -1.03 -2.49 -3.23", "Al 4.36 -1.49 -2.21", "Al -2.81 -0.44 -3.52", "O -1.68 0.70 -4.54", "Al 0.74 2.64 -3.50", "Al -0.15 0.07 -5.38"]}, "run_times": ["the ground state of a slab in VASP, in PBEsol and then r²SCAN and then HSE06, with its answer to a field (148 atoms): 1,237 s on 16 vCPUs (Intel Xeon).", "a core hole of a slab in VASP, in PBEsol and then r²SCAN and then HSE06, 6 runs (148 atoms): 681 to 1,695 s each on 16 vCPUs (AMD EPYC, Intel Xeon).", "a core hole of a slab in VASP, in r²SCAN and then HSE06 (148 atoms): 2,312 s on 16 vCPUs (AMD EPYC)."]}